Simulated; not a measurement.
{"material": "amorphous SiO₂/largely crystalline HfO₂ with an oxide layer of 50% Ge and 50% Sr", "family": "dipole layers between amorphous silica and largely crystalline hafnia", "design": {"dopant": "Ge", "codopant": "Sr", "share": 50}, "added_cations_1e14_per_cm2": {"Ge": 3.63, "Sr": 3.63}, "method": "Learned potentials made this structure. NEP89 quenched the two films, and PET-MAD relaxed them, and then, with every mass set to 25 u, melted the middle of the stack at 5000 K, held it at 3200 K for 4.5 ps, cooled it to 1400 K in 9 ps and then to 100 K, and relaxed it. r²SCAN at 500 eV (PAW, Γ point, dipole correction) then relaxed it for up to 12 steps, towards 0.12 eV/Å. Atoms tagged 0 stayed where the potentials put them, and those tagged 2 moved as one body. The undoped stacks' and crystalline oxides' values were calculated beforehand in the DFT code, with the same PAW files. A threshold shift is the vacuum step of a blank, which is the same stack with a layer of HfO₂, less this stack's.", "check_against_measurements": "This method missed its check: for six elements, differences between mean shifts were 0.32 V off, where 0.25 was allowed and predicting no change gives 0.44. That supports a large change's direction, and not its size. The other quantities are unchecked. No measured shift was compared for Ge. Measured with Sr alone, in other stacks: the most negative of five caps of unknown dose (Kirsch et al., Applied Physics Letters, 2008), whose shifts were 0.25 to 0.6 V in size (Sivasubramani et al., VLSI Symposium 2007).", "limits": "There is no silicon channel, gate metal or fixed charge, and the layer was put at the interface by hand. The potentials have no explicit long-range electrostatics. PET-MAD's energies favour large dipoles more than r²SCAN's do, so it probably exaggerates differences between layers. The slab's free faces can set its gap. The melt's height is fixed by an assumed volume for each oxide, which the added thickness mostly repeats.", "note": "This is one small glass. Its step scatters from glass to glass by 0.6 to 1.2 V, depending on the layer, so only the mean of many is a prediction. A state's shares are as the DFT code divides it among the atoms, and another division would give other shares.", "zero_of_the_shifts": "The blank only adds HfO₂ to HfO₂, which should shift nothing, yet its vacuum step lies 0.26 ± 0.05 V from that of the stack with no layer, for an unknown cause. So the zero of these shifts is unsure by about that much, and those from the blank were mostly more negative than the measured ones.", "threshold_shift_of_all_cells_V": {"mean": -0.64, "standard_error": 0.074, "cells": 128, "mean_from_the_stack_with_no_layer": -0.375}, "r2SCAN": {"vacuum_step_hafnia_less_silica_eV": -1.33, "slab_gap_eV": 3.683, "highest_filled_state_shares": {"O": 0.95, "Si": 0.03, "Hf": 0.01, "Sr": 0.01, "Ge": 0.0}, "lowest_empty_state_shares": {"O": 0.54, "Si": 0.03, "Hf": 0.21, "Sr": 0.02, "Ge": 0.2}, "threshold_shift_V": -0.614, "largest_force_left_eV_per_angstrom": 0.137, "dopants": {"Ge": {"effective_coordination_number": 3.97, "oxygen_bond_angstrom": 1.761, "share_of_its_oxygens_on_Si": 0.21, "share_of_its_oxygens_on_Hf": 0.5}, "Sr": {"effective_coordination_number": 5.22, "oxygen_bond_angstrom": 2.578, "share_of_its_oxygens_on_Si": 0.56, "share_of_its_oxygens_on_Hf": 0.22}}, "Si_O_Si_bridges": 43, "oxygens_on_one_Si": 11, "O_O_bonds": 0}, "structure_from_the_learned_potentials": {"cell_angstrom": [10.5, 10.5, 29.0], "elements": "O O O O O Si Si O Si Si Si Si O O O O O O Si O O O Si O Si Si O Si Si O O O O O O Si O O O O Si O O O O Si Si Si O O O Si Si Si O O O O O O O Si O O O Si O O Si Si O O Hf Hf O Hf Hf O Hf O O O O O Hf O O O O Hf O O Hf Hf Hf Hf Hf O Hf O O Hf Hf O O O O O O O O Hf O O Hf O Hf O O O O O Hf O O Hf O O O O O Hf O O O O Hf O Hf O O O Hf O Sr O O Sr Ge O Ge O O Sr O Ge O Ge O Sr O O O O", "tags": "11100010101011010011110001001100010111001110101101010011110111000111000021212112221112111112212111112221211122222222222121111112212221112112122211111111111111111111", "positions_angstrom": [[8.59, 2.602, 10.684], [1.307, 7.952, 9.621], [0.746, 5.953, 12.885], [3.056, 2.138, 5.218], [9.836, 2.84, 7.51], [6.588, 8.017, 8.467], [10.095, 7.033, 12.411], [6.633, 6.939, 7.263], [2.856, 8.257, 9.273], [5.746, 5.693, 6.775], [7.361, 3.916, 13.667], [9.728, 3.36, 5.956], [9.097, 9.755, 10.454], [3.796, 8.285, 10.554], [7.892, 8.933, 8.312], [2.871, 4.41, 12.741], [4.562, 0.267, 6.385], [6.863, 2.815, 7.45], [8.316, 6.339, 14.889], [0.69, 1.307, 15.388], [6.491, 1.392, 11.841], [6.243, 7.407, 9.943], [1.737, 2.535, 6.051], [1.404, 1.349, 7.127], [3.181, 6.99, 6.63], [0.74, 6.446, 9.819], [0.522, 5.616, 8.459], [4.098, 9.515, 7.251], [9.412, 10.012, 12.02], [5.925, 9.358, 11.685], [2.936, 9.624, 8.403], [5.341, 8.984, 8.141], [10.031, 4.957, 6.081], [10.204, 0.949, 12.065], [1.696, 6.51, 6.229], [10.166, 2.264, 11.061], [5.07, 6.856, 12.307], [8.934, 3.847, 13.466], [3.284, 7.019, 8.265], [5.412, 4.876, 8.136], [6.468, 0.004, 12.68], [0.409, 1.813, 9.656], [9.388, 5.759, 15.96], [1.871, 3.975, 6.82], [6.868, 2.725, 14.686], [6.883, 3.196, 5.856], [1.54, 4.787, 11.989], [3.771, 3.12, 16.608], [3.531, 8.483, 6.129], [0.549, 3.49, 11.689], [0.426, 2.668, 5.095], [5.274, 7.969, 11.213], [5.512, 3.273, 8.25], [0.095, 1.511, 8.083], [9.953, 6.653, 10.812], [10.314, 8.708, 12.544], [1.877, 5.536, 10.573], [9.228, 1.696, 20.295], [6.562, 4.777, 5.726], [7.244, 0.77, 9.394], [8.062, 10.114, 12.938], [8.437, 10.232, 9.059], [9.449, 0.382, 7.985], [4.343, 6.039, 6.05], [8.344, 2.953, 5.248], [7.09, 1.976, 10.479], [5.86, 2.914, 9.802], [8.902, 6.818, 13.44], [0.892, 5.282, 6.921], [4.426, 1.811, 6.008], [4.299, 2.592, 7.432], [5.72, 2.302, 5.16], [7.408, 1.8, 23.474], [0.337, 2.765, 19.82], [2.155, 0.656, 23.894], [0.517, 8.218, 19.576], [3.907, 1.806, 23.474], [3.917, 4.727, 18.725], [7.236, 2.304, 16.545], [2.152, 5.91, 23.902], [0.405, 3.059, 21.895], [9.155, 8.349, 23.843], [0.379, 1.408, 18.17], [7.82, 7.794, 15.509], [3.831, 2.985, 19.818], [5.66, 0.656, 23.897], [5.372, 1.654, 19.867], [0.588, 4.09, 18.164], [2.159, 1.668, 20.046], [7.578, 2.695, 19.876], [7.434, 1.296, 18.424], [0.402, 5.585, 22.087], [3.903, 7.06, 23.472], [2.156, 0.35, 18.502], [9.156, 9.717, 22.365], [5.892, 5.185, 18.444], [7.31, 7.947, 19.774], [5.816, 4.127, 20.267], [9.294, 5.039, 17.929], [9.191, 4.219, 20.068], [9.153, 5.908, 23.905], [0.404, 1.802, 23.475], [5.656, 9.721, 22.369], [5.771, 9.393, 20.248], [5.655, 5.912, 23.901], [2.115, 9.517, 20.192], [6.782, 8.847, 17.944], [2.032, 4.231, 20.24], [7.408, 0.334, 22.077], [5.654, 3.098, 23.849], [9.156, 3.094, 23.857], [2.154, 9.723, 22.365], [2.152, 8.351, 23.838], [0.404, 8.311, 21.885], [7.406, 7.057, 23.474], [0.404, 0.338, 22.079], [9.155, 4.467, 22.382], [7.414, 3.057, 21.896], [5.651, 8.352, 23.844], [3.946, 9.801, 18.421], [3.906, 8.312, 21.886], [9.242, 3.156, 16.595], [2.059, 5.486, 18.49], [2.215, 6.939, 19.965], [7.818, 6.324, 18.725], [5.8, 0.176, 18.605], [8.584, 0.659, 16.197], [7.41, 8.306, 21.887], [3.904, 5.584, 22.089], [5.337, 3.512, 16.966], [3.908, 0.338, 22.081], [5.655, 4.472, 22.379], [2.157, 3.097, 23.849], [3.279, 7.373, 17.747], [0.936, 9.303, 17.91], [5.452, 6.888, 19.657], [0.403, 7.059, 23.471], [5.786, 6.286, 16.769], [3.848, 8.138, 19.7], [9.154, 0.651, 23.895], [7.483, 3.871, 18.105], [7.407, 5.584, 22.088], [2.152, 4.47, 22.378], [3.907, 3.06, 21.892], [4.473, 5.628, 14.428], [6.29, 4.108, 12.497], [5.013, 8.482, 15.616], [4.723, 4.845, 11.069], [4.498, 0.577, 15.329], [5.425, 0.144, 13.9], [3.325, 8.329, 16.244], [3.076, 10.14, 15.941], [5.713, 0.727, 16.59], [0.43, 3.792, 14.737], [2.8, 4.397, 16.353], [10.021, 1.536, 16.62], [0.158, 6.571, 18.454], [6.402, 7.884, 16.516], [2.205, 7.626, 15.172], [0.33, 9.28, 15.393], [7.078, 5.343, 14.61], [9.129, 8.83, 20.042], [3.308, 2.123, 17.86], [3.812, 2.196, 15.228]]}, "structure_after_r2SCAN": {"cell_angstrom": [10.5, 10.5, 29.0], "elements": "O O O O O Si Si O Si Si Si Si O O O O O O Si O O O Si O Si Si O Si Si O O O O O O Si O O O O Si O O O O Si Si Si O O O Si Si Si O O O O O O O Si O O O Si O O Si Si O O Hf Hf O Hf Hf O Hf O O O O O Hf O O O O Hf O O Hf Hf Hf Hf Hf O Hf O O Hf Hf O O O O O O O O Hf O O Hf O Hf O O O O O Hf O O Hf O O O O O Hf O O O O Hf O Hf O O O Hf O Sr O O Sr Ge O Ge O O Sr O Ge O Ge O Sr O O O O", "tags": "11100010101011010011110001001100010111001110101101010011110111000111000021212112221112111112212111112221211122222222222121111112212221112112122211111111111111111111", "positions_angstrom": [[8.73, 2.457, 10.734], [1.369, 7.908, 9.702], [0.816, 5.904, 12.838], [3.056, 2.138, 5.218], [9.836, 2.84, 7.51], [6.588, 8.017, 8.467], [10.127, 6.928, 12.336], [6.633, 6.939, 7.263], [2.893, 8.257, 9.284], [5.746, 5.693, 6.775], [7.543, 3.578, 13.4], [9.728, 3.36, 5.956], [9.136, 9.695, 10.414], [3.853, 8.282, 10.557], [7.892, 8.933, 8.312], [2.901, 4.332, 12.769], [4.562, 0.267, 6.385], [6.863, 2.815, 7.45], [8.161, 6.053, 14.614], [0.679, 0.996, 15.22], [6.358, 1.141, 11.813], [6.225, 7.271, 9.873], [1.737, 2.535, 6.051], [1.404, 1.349, 7.127], [3.181, 6.99, 6.63], [0.808, 6.396, 9.816], [0.522, 5.616, 8.459], [4.098, 9.515, 7.251], [9.463, 9.936, 11.966], [6.127, 9.045, 11.697], [2.936, 9.624, 8.403], [5.341, 8.984, 8.141], [10.031, 4.957, 6.081], [10.352, 0.813, 12.045], [1.696, 6.51, 6.229], [10.275, 2.147, 11.06], [5.031, 6.643, 12.222], [9.116, 3.621, 13.416], [3.284, 7.019, 8.265], [5.412, 4.876, 8.136], [6.514, -0.211, 12.631], [0.512, 1.776, 9.636], [9.117, 5.498, 15.803], [1.871, 3.975, 6.82], [6.946, 2.443, 14.412], [6.883, 3.196, 5.856], [1.586, 4.711, 11.97], [3.784, 2.865, 16.372], [3.531, 8.483, 6.129], [0.681, 3.365, 11.711], [0.426, 2.668, 5.095], [5.303, 7.792, 11.162], [5.512, 3.273, 8.25], [0.095, 1.511, 8.083], [9.987, 6.545, 10.759], [10.323, 8.591, 12.519], [1.933, 5.438, 10.549], [9.237, 1.386, 20.056], [6.562, 4.777, 5.726], [7.295, 0.865, 9.516], [8.137, 10.057, 12.918], [8.394, 10.285, 9.077], [9.449, 0.382, 7.985], [4.343, 6.039, 6.05], [8.344, 2.953, 5.248], [7.077, 2.128, 10.724], [5.788, 2.855, 9.78], [8.899, 6.606, 13.276], [0.892, 5.282, 6.921], [4.426, 1.811, 6.008], [4.299, 2.592, 7.432], [5.72, 2.302, 5.16], [7.419, 1.456, 23.263], [0.352, 2.446, 19.606], [2.166, 0.313, 23.683], [0.535, 7.92, 19.361], [3.919, 1.463, 23.263], [3.915, 4.412, 18.509], [7.227, 2.029, 16.318], [2.163, 5.566, 23.691], [0.416, 2.716, 21.684], [9.166, 8.006, 23.632], [0.393, 1.075, 17.966], [7.592, 7.518, 15.145], [3.839, 2.674, 19.602], [5.671, 0.312, 23.686], [5.343, 1.318, 19.642], [0.592, 3.794, 17.953], [2.184, 1.359, 19.812], [7.59, 2.393, 19.658], [7.423, 1.004, 18.2], [0.414, 5.241, 21.876], [3.914, 6.716, 23.26], [2.19, 0.069, 18.249], [9.167, 9.374, 22.154], [5.886, 4.887, 18.226], [7.317, 7.635, 19.568], [5.823, 3.799, 20.041], [9.277, 4.75, 17.726], [9.197, 3.901, 19.852], [9.164, 5.564, 23.693], [0.416, 1.459, 23.264], [5.668, 9.377, 22.158], [5.774, 9.076, 20.033], [5.666, 5.568, 23.69], [2.134, 9.216, 19.963], [6.822, 8.539, 17.725], [2.042, 3.911, 20.039], [7.419, -0.009, 21.865], [5.666, 2.754, 23.638], [9.167, 2.751, 23.646], [2.166, 9.38, 22.154], [2.163, 8.007, 23.626], [0.415, 7.967, 21.673], [7.417, 6.713, 23.263], [0.415, -0.006, 21.868], [9.166, 4.123, 22.171], [7.426, 2.714, 21.684], [5.662, 8.009, 23.632], [3.962, 9.414, 18.152], [3.917, 7.968, 21.674], [9.247, 2.851, 16.412], [2.051, 5.186, 18.333], [2.189, 6.627, 19.815], [7.81, 6.002, 18.562], [5.813, -0.137, 18.391], [8.566, 0.352, 15.99], [7.421, 7.963, 21.676], [3.915, 5.24, 21.877], [5.352, 3.242, 16.715], [3.92, -0.006, 21.87], [5.666, 4.128, 22.168], [2.168, 2.754, 23.638], [3.25, 7.003, 17.598], [1.035, 8.963, 17.652], [5.45, 6.581, 19.432], [0.414, 6.715, 23.26], [5.799, 5.976, 16.533], [3.844, 7.809, 19.524], [9.165, 0.308, 23.684], [7.474, 3.571, 17.888], [7.418, 5.24, 21.876], [2.163, 4.127, 22.167], [3.918, 2.716, 21.681], [4.083, 5.798, 14.453], [6.828, 3.513, 11.899], [4.862, 8.232, 15.558], [4.759, 4.602, 11.151], [4.452, 0.318, 15.166], [5.395, -0.216, 13.809], [3.19, 8.202, 16.275], [3.0, 9.988, 15.855], [5.684, 0.476, 16.409], [0.625, 3.398, 14.608], [2.792, 4.13, 16.128], [9.995, 1.227, 16.439], [0.155, 6.284, 18.233], [6.318, 7.613, 16.313], [2.178, 7.461, 15.098], [0.214, 9.016, 15.175], [6.994, 5.034, 14.093], [9.144, 8.514, 19.824], [3.324, 1.856, 17.622], [3.793, 1.94, 14.996]]}, "run_times": ["melt and quench of 2 cells with the learned potential PET-MAD, 64 runs (164 atoms): 3,518 to 6,139 s each on 4 vCPUs (AMD EPYC).", "r²SCAN relaxation, 128 runs (164 atoms): 112 to 991 s each on 16 vCPUs (AMD EPYC, Intel Xeon).", "HSE06 single point, 4 runs (164 atoms): 433 to 729 s each on 16 vCPUs (AMD EPYC, Intel Xeon)."]}